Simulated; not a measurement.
{"formula": "RbBe2VF8", "space_group": "R-3", "property": "refractive index and optical absorption", "method": {"name": "r²SCAN+U by independent particles, moved to HSE06's gap, without excitons, local fields, phonons or spin–orbit coupling", "program": "dft", "known_error": "We have no test on magnets, and in our tests on 54 other crystals with direct gaps over 1.2 eV, it missed the refractive index measured below the gap by 3% on average."}, "notes": ["In a magnet one shift for all transitions is crude, and those within an ion's own shell, which colour many such crystals, are missing.", "The onsets share the error of HSE06's gap. In our tests on 44 magnetic insulators of 3d metals, HSE06 missed the measured gap, mostly an edge of absorption, by 0.7 eV on average, and was usually too wide.", "Coordinates of k are in the reciprocal axes of the conventional cell.", "The remaining notes are on the crystal's structure and ground state.", "In our tests on five chlorides and bromides, the gap in r²SCAN with a U was up to 1.5 eV too narrow. We have tested no fluoride, whose gap may be several eV too narrow.", "r²SCAN+U can choose the wrong magnetic order, or give one to a crystal that really has none."], "caution": "The crystal's structure or ground state is in some doubt; see the notes after the results.", "structure": {"cell": {"a": 4.819, "c": 24.337}, "sites": [["Rb", "3a", 0, 0, 0], ["Be", "6c", 0, 0, 0.2374], ["V", "3b", 0, 0, 0.5], ["F", "6c", 0, 0, 0.2982], ["F", "18f", 0.0136, 0.3807, 0.8804]], "relaxed_in": "r²SCAN+U (U = 1 eV on V)", "starting_structure": "a calculated one from the Alexandria database"}, "values": {"refractive_index_at_long_wavelengths": 1.41, "electronic_permittivity": 1.99, "refractive_index_at_589_nm": 1.42, "birefringence_at_long_wavelengths": 0.001, "birefringence_at_589_nm": 0.002, "abbe_number": 86, "onset_of_direct_absorption_at_1_per_μm_eV": 6.13, "onset_above_band_gap_eV": 2.32, "onset_of_direct_absorption_at_10_per_μm_eV": 7.45, "direct_absorption_at_589_nm_per_μm": 0, "efficiency_of_an_ideal_solar_cell_0.5_μm_thick_by_direct_absorption_percent": 0.0}, "ground_state": {"method": "r²SCAN+U", "program": "dft", "energy_above_hull_meV_per_atom": 8, "magnetic_order": "ferromagnetic", "kind_of_order_is_decided_in_this_method": false}, "notes_on_the_results": {"notes": ["Every transition is moved up by 1.85 eV, which makes the least direct gap 3.82 eV, as in HSE06. That is also its band gap.", "The transition across r²SCAN+U's least direct gap, at the zone-boundary point k = (0.5, 0, 0.5), is forbidden or nearly so: its Kane energy 2|p|²/m is under 0.01 eV. No transition at that point up to 3.0 eV higher has a mean Kane energy of 1 eV.", "Direct absorption that is under 1 per μm, but can still matter in a thick piece, begins at the least direct gap of 3.82 eV.", "The polarisations' onsets lie close together: their spread, from where one reaches 1 per μm to where all do, is 0.06 eV.", "Up to 11 eV, the mean ε₂, smoothed by 0.1 eV, has 5 peaks, of which the lowest in energy and the most prominent are 0.16 at 6.3 eV, 0.46 at 7.6 eV, 0.61 at 8.6 eV and 1.2 at 10.7 eV.", "The remaining notes are on the crystal's structure and ground state.", "The magnetic order is undecided, since the lowest states are too close to rank with confidence."]}, "run_times": {"this_property": ["HSE06 single point with band energies (12 atoms, 49 k-points, bands at 4 k-points, spin-polarised): 31 s on 16 vCPUs (Intel Xeon).", "r²SCAN+U single point with independent-particle optics (12 atoms, 256 k-points, 83 bands, k·p interpolation between the k-points, spin-polarised): 32 s on 16 vCPUs (Intel Xeon).", "r²SCAN+U single point with independent-particle optics (12 atoms, 256 k-points, 1 k-point for the optics, 23 empty bands, spin-polarised): 21 s on 16 vCPUs (Intel Xeon).", "Together these used 22 vCPU-minutes."]}}